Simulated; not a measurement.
{"formula": "V4Zn", "space_group": "I4/mmm", "property": "magnetocrystalline anisotropy and orbital moments", "method": {"name": "r²SCAN with spin–orbit coupling, in the projected form, by second variation, summed by tetrahedra", "program": "dft", "known_error": "On 20 ferromagnetic metals in our tests, given their measured structures and orders, it had the measured easy direction for 16 and the anisotropy constant within a factor of two for 10, but another order can reverse its sign. r²SCAN has no unique form for spins that can tilt. On 60 random magnets with small cells, in the DFT code but with smearing, older PAW data and coarser k-meshes, the spin–orbit part in its multicollinear form, which we trust less, differed from the projected form's by a median of 21%, and had the other sign for 6. In the projected form, second variation came within 10% of self-consistent runs for 56 of the 58 of those that had both."}, "notes": ["The anisotropy is for 0 K, and includes the dipolar energy. We haven't tested the orbital moments against measurements.", "The remaining notes are on the crystal's structure and ground state.", "r²SCAN can give a metal moments that are too large, or that the real one lacks, and can choose the wrong order."], "caution": "The crystal's structure or ground state is in some doubt; see the notes after the results.", "values": {"anisotropy_constant_MJ_per_m3": 0.0015, "anisotropy_energy_meV_per_magnetic_atom": 0.0003, "easy_axis": "c", "hard_axis": "[1 −1 0]", "direction_is_clear_of_the_k_point_error": false, "orbital_moments_μB": {"spins along c": {"V1": -0.004, "V2": -0.022}, "spins along [110]": {"V1": -0.002, "V2": -0.022}}}, "structure": {"cell": {"a": 3.036, "c": 14.903}, "sites": [["V", "4e", 0, 0, 0.2014], ["V", "4e", 0, 0, 0.3951], ["Zn", "2a", 0, 0, 0]], "relaxed_in": "r²SCAN", "starting_structure": "a calculated one from the Alexandria database"}, "ground_state": {"method": "r²SCAN", "program": "dft", "energy_above_hull_meV_per_atom": null, "magnetic_order": "antiferromagnetic"}, "notes_on_the_results": {"notes": ["In the calculated order, spins are opposed in all of the V2–V2 pairs at 3.04 Å and in all at 3.13 Å. An element's sites are numbered as they come in the structure. The real crystal's pattern can be another.", "Spin–orbit coupling is added to the collinear state by second variation. In r²SCAN the spin moments within atomic spheres are V1 ±0.33, V2 ±1.45 μB. The magnetic atoms are taken to be those of V2.", "The easiest direction comes out as c. Spins along [110] cost 0.0003 meV per magnetic atom more, and along [1 −1 0], the hardest, 0.0006. The barrier between the first two is K = 0.0015 MJ/m³, to within about 0.0027 from the k-points and how they are summed. K is too near its error, so which direction is easier isn't settled. The order has less symmetry than the crystal, and this is for the domain whose spins are reversed by the shortest step along [1 −1 1] and kept by that along [111].", "In meV per magnetic atom, the energy along [110] less that along c is made of +0.0016 from spin–orbit coupling in second variation with smearing, +0.0002 from removing the smearing and −0.0015 from the dipolar fields between the atoms (without a sample's shape). Half the change in each element's spin–orbit energy is V +0.0010, Zn +0.0007. That splits what two elements cause together equally between them, and would add up to the first part if second order were exact.", "Orbital moments are means over a site's atoms, projected on orthogonalised (Löwdin) atomic orbitals, in second variation, and positive where parallel to the atom's spin.", "The dipolar part is summed over the spin density of the run without spin–orbit coupling. It leaves out each atom's field on itself, taking an atom to be all the points that lie nearest to it. With touching spheres as the atoms, it would be −0.0018 meV per magnetic atom, in place of −0.0015.", "In its projected form, r²SCAN sees the spin density only along the direction that is being tested, so a tilt of the spins away from that direction has no exchange field.", "The finest k-mesh has 2,304 points. The directions' energies are summed on it by tetrahedra, which have no smearing but converge more slowly with the k-mesh. The density, the spin and orbital moments and the elements' shares have a Gaussian smearing of 0.1 eV. The PAW data and the cutoff, of 429 eV, are the defaults of the DFT code.", "The remaining notes are on the crystal's structure and ground state.", "In its magnetic order, a distortion strains the crystal by up to 0.6%, which is averaged out in the structure that is given.", "The energy above the hull isn't given."]}, "run_times": {"this_property": ["r²SCAN single point (10 atoms, 288 k-points, spin-polarised): 16 s on 4 vCPUs (Intel Xeon).", "NumPy and SciPy, dipolar sum over the spin density: 4 s on 4 vCPUs (Intel Xeon).", "r²SCAN single point with force-theorem magnetic anisotropy, continued from the converged state (10 atoms, 288 k-points, 2,304-point k-mesh for the non-self-consistent bands, spin-polarised): 3.5 min on 4 vCPUs (Intel Xeon).", "Together these used 15 vCPU-minutes."]}}